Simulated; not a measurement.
{"formula": "Sr6PdZn5", "space_group": "Cmmm", "property": "relaxed structure and formation energy", "method": {"name": "r²SCAN", "program": "dft", "known_error": "On alloys and other crystals with few anions or none in our tests, it missed measured formation enthalpies by 0.05 eV per atom and volumes by 1.5% on average. Its competing phases and elements may have used any of our builds. Put on one zero, their energies agreed within 0.13 meV per atom in nine of ten, but about one magnetic run in fifty ended in another state."}, "notes": ["The hull is built from a list of measured and predicted phases of these elements, in the same method. Most of those were relaxed by a learned potential and then loosely by DFT, which in a few left the potential's cell as it was.", "In our tests the cohesive energies of 22 transition metals missed by 0.4 eV per atom on average, and a compound carries its elements' errors in proportion.", "The states at the Fermi level are averaged over about 0.1 eV.", "A label such as Sr1 counts that element's sites, in the structure's order.", "The formation energy is relative to fcc Sr (ferromagnetic in r²SCAN, unlike the real metal; the moments lower that metal by about 8 meV per Sr atom), fcc Pd (ferromagnetic in r²SCAN, unlike the real metal; the moments lower that metal by about 10 meV per Pd atom) and hcp Zn.", "Our list of phases has no other structure of this formula, so none was compared."], "structure": {"cell": {"a": 5.446, "b": 16.339, "c": 7.694}, "sites": [["Sr", "4k", 0, 0, 0.2418], ["Sr", "8n", 0, 0.3369, 0.2467], ["Pd", "2b", 0.5, 0, 0], ["Zn", "2c", 0.5, 0, 0.5], ["Zn", "4i", 0, 0.1745, 0], ["Zn", "4j", 0, 0.1665, 0.5]], "relaxed_in": "r²SCAN", "before_relaxation": {"source": "a guess, made by putting other elements into a known structure and scaling its cell", "space_group": "P2/m", "cell": {"a": 5.571, "b": 7.305, "c": 8.68, "beta": 108.63}, "sites": [["Sr", "2i", 0, 0.2338, 0], ["Sr", "4o", 0.2929, 0.2392, 0.6852], ["Pd", "1d", 0.5, 0, 0], ["Zn", "1e", 0.5, 0.5, 0], ["Zn", "2m", 0.2237, 0, 0.3383], ["Zn", "2n", 0.2164, 0.5, 0.3426]]}}, "values": {"formation_energy_eV_per_atom": -0.209, "energy_above_hull_meV_per_atom": 78, "cohesive_energy_eV_per_atom": 2.06, "band_gap_eV": 0.0, "states_at_fermi_level_per_eV_per_atom": 0.73, "unenhanced_sommerfeld_coefficient_mJ_per_K2_per_mol_of_atoms": 1.73, "density_g_per_cm3": 4.65, "volume_Å3_per_atom": 28.52, "magnetic_order": "none", "dimensions_of_bonding": 3, "is_polar": false, "nearest_neighbours_Å": {"Sr–Zn": 3.26, "Sr–Pd": 3.27}, "neighbours": {"Sr1": "2 Pd at 3.30 Å, 6 Zn (4 at 3.37 and 2 at 3.40 Å) and 5 Sr (1 at 3.72 and 4 at 3.81 Å)", "Sr2": "7 Zn at 3.26 to 3.40 Å, 1 Pd at 3.27 Å and 6 Sr at 3.80 to 3.93 Å", "Pd": "8 Sr (4 at 3.27 and 4 at 3.30 Å) [cube]", "Zn1": "8 Sr (4 at 3.30 and 4 at 3.37 Å)", "Zn2": "8 Sr (2 at 3.26, 4 at 3.32 and 2 at 3.40 Å)", "Zn3": "8 Sr (4 at 3.35, 2 at 3.37 and 2 at 3.40 Å)"}, "shortest_distances_of_other_pairs_Å": {"Zn–Zn": 3.67, "Pd–Zn": 3.85}, "lowest_mixture_of_other_formulas": [{"formula": "Sr4PdZn3", "space_group": "Pmm2", "share_of_atoms": 0.667, "formation_energy_eV_per_atom": -0.331, "structure_is_from": "Alexandria"}, {"formula": "SrZn", "space_group": "Pnma", "share_of_atoms": 0.333, "formation_energy_eV_per_atom": -0.201, "structure_is_from": "the Materials Project"}], "energy_above_that_mixture_meV_per_atom": 78}, "notes_on_the_results": {"notes": ["DFT reaches this structure both by itself and after a learned potential has taken the relaxation's first steps. No distortion of lower symmetry was looked for, except any that an order of spins or orbitals brings, so the crystal may be unstable against one.", "The crystal's relaxation began in space group P2/m with 12 atoms in the primitive cell, and ended within 0.03 Å of the higher symmetry of space group Cmmm.", "No lower state came from starting with parallel or opposed spins."]}, "run_times": {"relaxation_and_ground_state": ["The learned potential PET-MAD, first guess at the structure, which DFT may not use (12 atoms): 13 s on 4 vCPUs (AMD EPYC).", "r²SCAN single point, 5 runs (12 atoms): from 13 s (96 k-points, light settings) to 48 s (24 k-points, spin-polarised) on 4 vCPUs (AMD EPYC), summing to 2.2 min.", "r²SCAN single point, 8 runs (spin-polarised, light settings): from 9 s (12 atoms, 96 k-points) to 29 s (24 atoms, 54 k-points) on 16 vCPUs (AMD EPYC), summing to 2.5 min.", "r²SCAN relaxation, 3 runs (12 atoms): from 9 s (54 k-points, 4 steps) to 20 s (270 k-points, 4 steps) on 16 vCPUs (AMD EPYC), summing to 46 s.", "r²SCAN single point with band energies (12 atoms, 144 k-points, bands at 176 k-points): 25 s on 16 vCPUs (AMD EPYC).", "Together these used 68 vCPU-minutes."]}}